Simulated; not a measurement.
{"formula": "C26H36NiO4P2", "space_group": "P-1", "property": "effective masses", "method": {"name": "r²SCAN+rVV10 without spin–orbit coupling or phonons, as the bare bands' conductivity masses, averaged over each edge's carriers at 300 K", "program": "The DFT code and BoltzTraP2 26.3.1"}, "notes": ["A carrier's mass is the harmonic mean over directions.", "The distance to the next band is the least at one k-point, among the states within 0.1 eV of the edge.", "A density-of-states mass is that of one band with both spins which would hold as many carriers.", "The moments are held in their order, which a real crystal may have lost at 300 K. Another order, even of nearly the same energy, can halve or double a heavy mass.", "Coordinates of k are in the reciprocal axes of the conventional cell.", "The remaining notes are on the crystal's structure and ground state.", "Without a U, the gap in r²SCAN+rVV10 of a compound with moments on an open d shell can be several times too narrow.", "r²SCAN+rVV10 can choose the wrong magnetic order, or give one to a crystal that really has none."], "caution": "Some of these results are doubtful; see the notes after them.", "structure": {"cell": {"a": 8.236, "b": 8.718, "c": 9.992, "alpha": 65.94, "beta": 80.19, "gamma": 76}, "sites": [["Ni", "1a", 0, 0, 0], ["H", "2i", 0.0235, 0.7871, 0.7481], ["H", "2i", 0.0606, 0.3332, 0.0768], ["H", "2i", 0.1199, 0.8626, 0.4704], ["H", "2i", 0.1239, 0.5709, 0.8419], ["H", "2i", 0.1535, 0.3539, 0.562], ["H", "2i", 0.1382, 0.5484, 0.1814], ["H", "2i", 0.0616, 0.6574, 0.5499], ["H", "2i", 0.2492, 0.6915, 0.4319], ["H", "2i", 0.2176, 0.1254, 0.4229], ["H", "2i", 0.2743, 0.0621, 0.1948], ["H", "2i", 0.3287, 0.6191, 0.1569], ["H", "2i", 0.314, 0.475, 0.0765], ["H", "2i", 0.365, 0.422, 0.642], ["H", "2i", 0.3107, 0.716, 0.6634], ["H", "2i", 0.37, 0.3681, 0.834], ["H", "2i", 0.4271, 0.2325, 0.4927], ["H", "2i", 0.4749, 0.22, 0.7552], ["H", "2i", 0.4607, 0.8925, 0.9585], ["C", "2i", 0.0283, 0.7986, 0.3161], ["C", "2i", 0.0564, 0.6889, 0.8551], ["C", "2i", 0.1143, 0.2696, 0.671], ["C", "2i", 0.118, 0.7477, 0.4519], ["C", "2i", 0.2097, 0.2391, 0.7868], ["C", "2i", 0.2463, 0.5841, 0.1038], ["C", "2i", 0.3327, 0.1474, 0.3528], ["C", "2i", 0.363, 0.3194, 0.7508], ["C", "2i", 0.3677, 0.7984, 0.8234], ["C", "2i", 0.3642, 0.1119, 0.2258], ["C", "2i", 0.4011, 0.7639, 0.6955], ["C", "2i", 0.4501, 0.209, 0.392], ["C", "2i", 0.4865, 0.8616, 0.8612], ["P", "2i", 0.1746, 0.7702, 0.9412], ["O", "2i", 0.0924, 0.9005, 0.1993], ["O", "2i", 0.1802, 0.148, 0.9208]], "relaxed_in": "r²SCAN+rVV10", "starting_structure": "a measured one from the Crystallography Open Database"}, "values": {"electron_mass_mₑ": 4.5, "electron_masses_by_direction_mₑ": {"at 9° from [10−1]": 2.7, "at 3° from [101]": 3.9, "at 5° from the normal to the ac plane": 20}, "electron_density_of_states_mass_mₑ": 4.9, "effective_density_of_conduction_states_at_300_K_per_cm3": 2.7e+20, "conduction_bottom_at": "zone-boundary point k = (0.5, 0.5, 0)", "distance_to_the_next_conduction_band_of_its_spin_eV": 0.0, "distance_to_the_conduction_bottom_of_the_other_spin_eV": 0.01, "hole_mass_mₑ": 15, "hole_masses_by_direction_mₑ": {"at 14° from [1−1−1]": 8.1, "at 8° from [1−11]": 16, "at 16° from [110]": 48}, "hole_density_of_states_mass_mₑ": 4.8, "effective_density_of_valence_states_at_300_K_per_cm3": 2.6e+20, "valence_top_at": "zone-boundary point k = (0.5, 0, 0.5)", "distance_to_the_next_valence_band_of_its_spin_eV": 0.5, "distance_to_the_valence_top_of_the_other_spin_eV": 0.89}, "ground_state": {"method": "r²SCAN+rVV10", "program": "dft", "energy_above_hull_meV_per_atom": 160, "magnetic_order": "ferromagnetic", "kind_of_order_is_decided_in_this_method": false}, "notes_on_the_results": {"notes": ["HSE06 puts the conduction bottom at zone-boundary point k = (0, 0.5, 0.5), so the electrons' masses may differ from these.", "The remaining notes are on the crystal's structure and ground state.", "Its volume ends 6% smaller than in the measured structure from which it began. The calculation leaves out thermal and zero-point expansion.", "The magnetic order is undecided, since the lowest states are too close to rank with confidence. The spins lie 8.2 Å or more apart and hardly couple, so they would be paramagnetic at all but the lowest temperatures.", "The gap depends on the order: in r²SCAN+rVV10 and on the same k-points, another state, with opposed spins and no net moment, has a gap that is 0.06 eV wider."], "on_the_method": {"known_error": "We have no test on magnets or on crystals of molecules or on bands as narrow as its electrons' and holes', whose masses depend strongly on the functional, and whose real carriers often hop as small polarons."}}, "run_times": {"this_property": ["r²SCAN+rVV10 single point with band energies, 5 runs (69 atoms, 80 k-points, spin-polarised): from 47 s (bands at 51 k-points) to 4.3 min (bands at 320 k-points) on 16 vCPUs, summing to 13 min.", "BoltzTraP2, band interpolation and Boltzmann transport (69 atoms, 8 bands, 368 irreducible k-points): 5 s on 4 vCPUs (Intel Xeon).", "Together these used 3.3 vCPU-hours."]}}